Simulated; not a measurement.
{"formula": "Zr12TiIn3", "space_group": "P4/mmm", "property": "plasma frequency and Fermi velocity", "method": {"name": "r²SCAN", "program": "The DFT code and BoltzTraP2 26.3.1", "known_error": "In our tests on 28 metals, its plasma frequencies missed the measured ones by 13% in the median and were mostly too high, most of all in the magnets Fe and FeSn, at 1.7 and 2.6 times the measured."}, "notes": ["BoltzTraP2 interpolated the bands from 396 irreducible k-points. The sums over the Fermi surface are at 300 K, without spin–orbit coupling. The plasma frequency is Drude's, unscreened. All electrons are taken to have one mean free path λ, which isn't calculated. Correlations that make electrons heavier are left out."], "values": {"plasma_frequency_eV": 2.61, "rms_fermi_velocity_1e5_m_per_s": 2.47, "resistivity_times_mean_free_path_1e-16_ohm_m2": 19.2, "lowest_plasma_frequency_eV": 2.35, "highest_plasma_frequency_eV": 2.73, "resistivity_times_mean_free_path_along_best_axis_1e-16_ohm_m2": 17.0, "resistivity_times_mean_free_path_along_worst_axis_1e-16_ohm_m2": 26.0}, "structure": {"cell": {"a": 4.46, "c": 17.895}, "sites": [["Zr", "1a", 0, 0, 0], ["Zr", "1b", 0, 0, 0.5], ["Zr", "2g", 0, 0, 0.2519], ["Zr", "4i", 0, 0.5, 0.1221], ["Zr", "4i", 0, 0.5, 0.3752], ["Ti", "1c", 0.5, 0.5, 0], ["In", "1d", 0.5, 0.5, 0.5], ["In", "2h", 0.5, 0.5, 0.2494]], "relaxed_in": "r²SCAN", "starting_structure": "a calculated one from the Alexandria database"}, "ground_state": {"method": "r²SCAN", "program": "dft", "energy_above_hull_meV_per_atom": 24, "magnetic_order": "none"}, "notes_on_the_results": {"notes": ["The plasma frequency is 2.73 eV in the ab plane and 2.35 along c, with a root mean square of 2.61. On their own k-mesh, these sums have 0.94 states per eV and atom at the Fermi level.", "The resistivity times λ is 17.0 × 10⁻¹⁶ Ω m² in the ab plane and 26.0 along c, with a harmonic mean of 19.2."]}, "run_times": {"this_property": ["r²SCAN single point with band energies, 7 runs (16 atoms, 243 k-points): from 12 s (bands at 40 k-points) to 52 s (bands at 320 k-points) on 16 vCPUs (AMD EPYC), summing to 3.5 min.", "BoltzTraP2, band interpolation and Boltzmann transport, 4 runs (16 atoms, 14 bands): from 3 s (40 irreducible k-points) to 6 s (396 irreducible k-points) on 4 vCPUs (AMD EPYC), summing to 16 s.", "Together these used 57 vCPU-minutes."]}}